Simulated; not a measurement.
{"formula": "Cs3Sb2I9", "space_group": "P6_3/mmc", "property": "spin–orbit splittings at the band edges", "method": {"name": "r²SCAN with spin–orbit coupling", "program": "dft", "known_error": "In our tests on 11 semiconductors with no atom heavier than tellurium, r²SCAN's split-off energies were typically 5% under the measured ones (in Carrier and Wei, arXiv:cond-mat/0403409), while its gaps are usually too narrow, and its spin splittings have had only one test against measurement (Sakano et al., arXiv:1205.3005)."}, "notes": ["The bands, and so the gap, were made self-consistent with spin–orbit coupling, with no atom moved.", "The crystal has an inversion, which with time reversal keeps every level twofold, so no band's spins are split.", "Coordinates of k are in the reciprocal axes of the conventional cell.", "The remaining notes are on the crystal's structure and ground state.", "The gap of a halide in r²SCAN+rVV10 is typically 25 to 35% too narrow, by our tests.", "With spin–orbit coupling a gap in r²SCAN+rVV10 is usually too narrow, so it needn't be nearer the real one than the gap without."], "caution": "The crystal's structure or ground state is in some doubt; see the notes after the results.", "values": {"r²SCAN_gap_without_the_coupling_eV": 1.79, "r²SCAN_gap_with_the_coupling_eV": 1.68, "valence_top_at": "near k = (0.33, 0.29, 0)", "conduction_bottom_at": "Γ", "valence_spin_splitting_meV": 0, "valence_spin_splitting_coefficient_α_eV_Å": 0, "conduction_spin_splitting_meV": 0, "conduction_spin_splitting_coefficient_α_eV_Å": 0}, "measured": ["Measured on Cs3Sb2I9 (phase not stated): band gap 1.95 eV.", "Measured on Cs3Sb2I9 (layered perovskite, P-3m1): band gap 2.05 eV."], "structure": {"cell": {"a": 8.324, "c": 20.872}, "sites": [["Cs", "2b", 0, 0, 0.25], ["Cs", "4f", "1/3", "2/3", 0.0791], ["Sb", "4f", "1/3", "2/3", 0.6559], ["I", "6h", 0.493, 0.986, 0.25], ["I", "12k", 0.1646, 0.3292, 0.5813]], "relaxed_in": "r²SCAN+rVV10", "starting_structure": "a calculated one from the Materials Project"}, "ground_state": {"method": "r²SCAN+rVV10", "program": "dft", "energy_above_hull_meV_per_atom": 0, "magnetic_order": "none"}, "notes_on_the_results": {"notes": ["Without the coupling, neither edge is a threefold level that lies clear of the other bands, so no split-off energy is given.", "The remaining notes are on the crystal's structure and ground state.", "The ground state's band edges weren't searched for again with spin–orbit coupling, so its gap with that may be too wide."]}, "run_times": {"this_property": ["r²SCAN single point (28 atoms, 18 k-points): 22 s on 4 vCPUs (AMD EPYC).", "r²SCAN single point (28 atoms, 50 k-points): 15 s on 16 vCPUs (AMD EPYC).", "r²SCAN single point with band energies, 3 runs (28 atoms, 18 k-points): from 13 s (bands at 10 k-points) to 57 s (bands at 20 k-points) on 16 vCPUs, summing to 97 s.", "r²SCAN+SOC single point with band energies (28 atoms, 18 k-points, with a search for the band edges over many further k-points): 69 s on 16 vCPUs (AMD EPYC).", "Together these used 50 vCPU-minutes."]}}